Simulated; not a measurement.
{"formula": "FePt2", "space_group": "Immm", "property": "plasma frequency and Fermi velocity", "method": {"name": "r²SCAN", "program": "The DFT code and BoltzTraP2 26.3.1", "known_error": "In our tests on 28 metals, its plasma frequencies missed the measured ones by 13% in the median and were mostly too high, most of all in the magnets Fe and FeSn, at 1.7 and 2.6 times the measured."}, "notes": ["BoltzTraP2 interpolated the bands from 711 irreducible k-points. The sums over the Fermi surface are at 300 K, without spin–orbit coupling. The plasma frequency is Drude's, unscreened. All electrons are taken to have one mean free path λ, which isn't calculated. Correlations that make electrons heavier are left out.", "These are the figures of the magnetic order that is given, and can change much with that order.", "The remaining notes are on the crystal's structure and ground state.", "r²SCAN puts the magnetic metals Cr, Fe and Co too low in energy beside many of their compounds, so one that has been made can seem unstable, most of all where that element is among its competing phases.", "r²SCAN can give a metal moments that are too large, or that the real one lacks, and can choose the wrong order."], "caution": "The crystal's structure or ground state is in some doubt; see the notes after the results.", "structure": {"cell": {"a": 2.744, "b": 3.707, "c": 8.541}, "sites": [["Fe", "2a", 0, 0, 0], ["Pt", "4i", 0, 0, 0.3405]], "relaxed_in": "r²SCAN", "starting_structure": "a calculated one from the Alexandria database"}, "values": {"plasma_frequency_eV": 6.11, "rms_fermi_velocity_1e5_m_per_s": 5.97, "resistivity_times_mean_free_path_1e-16_ohm_m2": 9.18, "lowest_plasma_frequency_eV": 5.25, "highest_plasma_frequency_eV": 7.53, "resistivity_times_mean_free_path_along_best_axis_1e-16_ohm_m2": 5.81, "resistivity_times_mean_free_path_along_worst_axis_1e-16_ohm_m2": 13.5, "spin_polarisation_of_current_percent": 31}, "ground_state": {"method": "r²SCAN", "program": "dft", "energy_above_hull_meV_per_atom": 33, "magnetic_order": "ferromagnetic"}, "notes_on_the_results": {"notes": ["The plasma frequency is 7.53 eV along a, 5.26 along c and 5.25 along b, with a root mean square of 6.11.", "The resistivity times λ is 5.81 × 10⁻¹⁶ Ω m² along a, 12.4 along b and 13.5 along c, with a harmonic mean of 9.18.", "The mean plasma frequency is 4.94 eV for the majority spin and 3.60 eV for the minority spin, which add in squares. In these sums the two spins have 0.23 and 0.35 states per eV and atom, with root-mean-square velocities of 7.61 and 4.54 × 10⁵ m/s. With one relaxation time, the current's spin polarisation is 31%, in favour of the majority spin.", "The remaining notes are on the crystal's structure and ground state.", "Another structure of this formula, one from Alexandria in space group I4/mmm, lies 29 meV per atom below the crystal."]}, "run_times": {"this_property": ["r²SCAN single point with band energies, 3 runs (3 atoms, 4,608 k-points, spin-polarised): from 16 s (bands at 308 k-points) to 19 s (bands at 320 k-points) on 16 vCPUs (AMD EPYC), summing to 51 s.", "BoltzTraP2, band interpolation and Boltzmann transport, 2 runs (3 atoms, 8 bands): 12 s (308 irreducible k-points) and 13 s (711 irreducible k-points) on 4 vCPUs (AMD EPYC).", "Together these used 15 vCPU-minutes."]}}